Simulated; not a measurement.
{"material": "amorphous SiO₂/largely crystalline HfO₂ with an oxide layer of 50% La and 50% Li", "family": "dipole layers between amorphous silica and largely crystalline hafnia", "design": {"dopant": "La", "codopant": "Li", "share": 50}, "added_cations_1e14_per_cm2": {"La": 3.63, "Li": 3.63}, "method": "Learned potentials made this structure. NEP89 quenched the two films, and PET-MAD relaxed them, and then, with every mass set to 25 u, melted the middle of the stack at 5000 K, held it at 3200 K for 4.5 ps, cooled it to 1400 K in 9 ps and then to 100 K, and relaxed it. r²SCAN at 500 eV (PAW, Γ point, dipole correction) then relaxed it for up to 12 steps, towards 0.12 eV/Å. Atoms tagged 0 stayed where the potentials put them, and those tagged 2 moved as one body. The undoped stacks' and crystalline oxides' values were calculated beforehand in the DFT code, with the same PAW files. A threshold shift is the vacuum step of a blank, which is the same stack with a layer of HfO₂, less this stack's.", "check_against_measurements": "This method missed its check: for six elements, differences between mean shifts were 0.32 V off, where 0.25 was allowed and predicting no change gives 0.44. That supports a large change's direction, and not its size. The other quantities are unchecked. No measured shift was compared for Li.", "limits": "There is no silicon channel, gate metal or fixed charge, and the layer was put at the interface by hand. The potentials have no explicit long-range electrostatics. PET-MAD's energies favour large dipoles more than r²SCAN's do, so it probably exaggerates differences between layers. The slab's free faces can set its gap. The melt's height is fixed by an assumed volume for each oxide, which the added thickness mostly repeats.", "note": "This is one small glass. Its step scatters from glass to glass by 0.6 to 1.2 V, depending on the layer, so only the mean of many is a prediction. A state's shares are as the DFT code divides it among the atoms, and another division would give other shares.", "zero_of_the_shifts": "The blank only adds HfO₂ to HfO₂, which should shift nothing, yet its vacuum step lies 0.26 ± 0.05 V from that of the stack with no layer, for an unknown cause. So the zero of these shifts is unsure by about that much, and those from the blank were mostly more negative than the measured ones.", "threshold_shift_of_all_cells_V": {"mean": -0.989, "standard_error": 0.079, "cells": 128, "mean_from_the_stack_with_no_layer": -0.724}, "r2SCAN": {"vacuum_step_hafnia_less_silica_eV": 0.863, "slab_gap_eV": 3.276, "highest_filled_state_shares": {"O": 0.95, "Si": 0.0, "Hf": 0.05, "La": 0.0, "Li": 0.0}, "lowest_empty_state_shares": {"O": 0.67, "Si": 0.25, "Hf": 0.0, "La": 0.04, "Li": 0.03}, "threshold_shift_V": -2.503, "largest_force_left_eV_per_angstrom": 0.511, "dopants": {"La": {"effective_coordination_number": 5.16, "oxygen_bond_angstrom": 2.425, "share_of_its_oxygens_on_Si": 0.44, "share_of_its_oxygens_on_Hf": 0.69}, "Li": {"effective_coordination_number": 2.79, "oxygen_bond_angstrom": 1.937, "share_of_its_oxygens_on_Si": 0.67, "share_of_its_oxygens_on_Hf": 0.33}}, "Si_O_Si_bridges": 42, "oxygens_on_one_Si": 11, "O_O_bonds": 0}, "HSE06_on_that_structure": {"vacuum_step_hafnia_less_silica_eV": 0.841, "slab_gap_eV": 4.254}, "structure_from_the_learned_potentials": {"cell_angstrom": [10.5, 10.5, 28.0], "elements": "O O Si O Si O Si O O O O Si O Si O O Si O O O O O O Si O O O O Si O O O Si Si Si O O Si O O Si O Si O O Si Si O O Si O Si Si O Si Si O O O O O O O O O O O Si O O Si Si O O Hf Hf O O O Hf Hf O O O O Hf Hf O Hf O Hf Hf O O O O O O O Hf Hf O O O O O O O O O Hf Hf O O O Hf Hf O O Hf O Hf O O O O Hf O Hf Hf O Hf Hf O O O O O Hf O Hf O O O La Li Li Li O Li O La O O O O La O O La", "tags": "0000110011101101010100000011000010000101101100111010111101000110010010101112212211121221222121112122111121111221121212222122211122211222121212211111111111111111", "positions_angstrom": [[2.664, 7.051, 7.264], [5.564, 3.476, 7.735], [6.219, 0.589, 6.765], [2.446, 10.055, 8.675], [4.022, 4.394, 11.607], [8.383, 9.812, 9.773], [6.163, 3.412, 6.234], [1.375, 8.033, 5.231], [5.729, 8.133, 14.39], [6.569, 6.785, 9.911], [2.319, 9.517, 12.412], [8.824, 4.387, 7.052], [4.582, 3.615, 10.233], [5.861, 10.067, 11.826], [7.292, 1.156, 7.877], [0.631, 2.454, 12.438], [5.41, 6.345, 5.741], [3.943, 7.238, 9.538], [6.736, 7.254, 5.432], [0.208, 0.326, 9.468], [0.376, 8.959, 7.482], [8.032, 5.595, 7.732], [9.531, 3.603, 8.293], [0.558, 3.048, 8.315], [3.46, 4.846, 8.313], [6.916, 9.828, 6.03], [8.354, 8.071, 14.464], [6.067, 0.26, 10.28], [0.179, 8.973, 5.884], [4.008, 6.889, 5.047], [3.392, 2.081, 8.335], [5.607, 4.732, 5.417], [0.919, 3.719, 11.392], [7.649, 8.38, 6.222], [3.836, 6.4, 8.19], [9.908, 4.815, 5.912], [5.872, 1.86, 5.768], [9.463, 0.344, 10.428], [5.21, 6.528, 7.34], [0.892, 8.54, 10.228], [10.208, 1.286, 13.119], [7.77, 8.082, 7.833], [5.144, 7.191, 10.628], [9.108, 6.809, 9.816], [9.162, 8.438, 5.585], [3.307, 0.58, 7.713], [7.873, 6.81, 8.828], [0.026, 8.148, 12.738], [10.408, 0.396, 14.445], [0.934, 4.253, 5.806], [2.414, 4.352, 11.609], [4.21, 3.451, 8.599], [7.376, 0.599, 9.432], [5.184, 8.589, 11.419], [0.962, 9.522, 8.888], [7.025, 9.045, 14.304], [0.987, 2.714, 5.185], [5.3, 0.79, 12.65], [1.383, 4.032, 7.336], [1.86, 5.415, 5.173], [4.829, 0.07, 7.461], [1.018, 3.075, 9.858], [8.411, 1.613, 10.33], [2.594, 0.757, 6.258], [7.766, 3.491, 6.253], [10.202, 0.057, 11.871], [0.278, 0.039, 5.377], [2.464, 6.873, 5.644], [4.676, 5.96, 11.625], [0.528, 1.597, 7.566], [0.973, 9.063, 11.827], [1.073, 1.298, 6.036], [4.756, 1.523, 17.122], [10.406, 4.951, 11.451], [9.242, 5.344, 18.802], [2.493, 8.636, 22.532], [1.023, 8.639, 21.139], [1.718, 9.159, 15.447], [8.994, 8.648, 20.932], [2.495, 1.634, 22.532], [9.201, 8.611, 18.61], [10.26, 10.384, 19.302], [9.89, 3.303, 19.118], [1.347, 10.388, 22.953], [2.017, 1.78, 15.979], [2.494, 5.132, 22.53], [10.411, 3.386, 21.417], [2.115, 2.804, 18.459], [7.748, 5.138, 22.516], [3.792, 6.885, 22.902], [5.157, 6.887, 21.427], [3.653, 1.671, 18.829], [3.791, 10.386, 22.907], [4.944, 3.313, 19.291], [10.19, 1.427, 17.135], [7.172, 10.279, 15.418], [8.994, 1.637, 20.934], [9.486, 3.425, 15.661], [1.026, 5.135, 21.134], [5.155, 10.387, 21.429], [5.548, 5.055, 18.501], [0.125, 6.756, 15.168], [7.742, 10.048, 18.649], [5.058, 6.902, 19.266], [3.74, 8.641, 20.946], [2.636, 7.375, 17.701], [10.26, 7.011, 19.39], [5.012, 10.447, 19.276], [0.045, 5.184, 17.32], [6.269, 8.638, 21.133], [5.158, 3.386, 21.426], [0.802, 3.282, 17.024], [7.452, 4.692, 18.164], [6.272, 1.635, 21.14], [2.179, 4.438, 15.993], [10.413, 6.887, 21.415], [3.852, 8.553, 18.694], [9.044, 6.89, 22.885], [6.601, 10.385, 22.951], [7.746, 8.638, 22.518], [8.997, 5.139, 20.932], [10.321, 8.68, 14.888], [1.347, 3.387, 22.953], [9.043, 10.39, 22.895], [3.743, 1.634, 20.946], [2.602, 10.33, 18.273], [1.306, 0.112, 16.776], [5.092, 8.89, 17.17], [7.749, 1.636, 22.522], [10.409, 10.39, 21.419], [3.792, 3.382, 22.902], [6.154, 0.058, 17.463], [9.014, 1.403, 18.807], [6.272, 5.138, 21.132], [6.602, 3.39, 22.948], [1.35, 6.884, 22.948], [8.388, 7.024, 17.676], [9.042, 3.388, 22.888], [1.934, 6.421, 16.088], [3.743, 5.133, 20.946], [8.344, 1.819, 15.52], [1.025, 1.638, 21.137], [6.603, 6.889, 22.946], [7.561, 1.715, 17.387], [4.116, 3.18, 15.477], [4.754, 7.574, 15.881], [2.975, 8.829, 14.077], [0.301, 6.229, 10.028], [6.715, 2.751, 14.91], [4.661, 6.814, 13.594], [7.199, 9.539, 12.679], [8.425, 5.528, 15.67], [10.055, 9.223, 16.837], [3.253, 6.912, 14.784], [7.769, 5.106, 13.387], [4.987, 4.984, 16.672], [6.729, 2.846, 12.656], [4.586, 3.781, 12.971], [8.709, 1.818, 13.32], [8.715, 6.617, 12.183]]}, "structure_after_r2SCAN": {"cell_angstrom": [10.5, 10.5, 28.0], "elements": "O O Si O Si O Si O O O O Si O Si O O Si O O O O O O Si O O O O Si O O O Si Si Si O O Si O O Si O Si O O Si Si O O Si O Si Si O Si Si O O O O O O O O O O O Si O O Si Si O O Hf Hf O O O Hf Hf O O O O Hf Hf O Hf O Hf Hf O O O O O O O Hf Hf O O O O O O O O O Hf Hf O O O Hf Hf O O Hf O Hf O O O O Hf O Hf Hf O Hf Hf O O O O O Hf O Hf O O O La Li Li Li O Li O La O O O O La O O La", "tags": "0000110011101101010100000011000010000101101100111010111101000110010010101112212211121221222121112122111121111221121212222122211122211222121212211111111111111111", "positions_angstrom": [[2.664, 7.051, 7.264], [5.564, 3.476, 7.735], [6.219, 0.589, 6.765], [2.446, 10.055, 8.675], [4.122, 4.34, 11.577], [8.319, 9.757, 9.74], [6.163, 3.412, 6.234], [1.375, 8.033, 5.231], [5.87, 7.852, 14.094], [6.571, 6.776, 9.868], [2.398, 9.47, 12.207], [8.824, 4.387, 7.052], [4.653, 3.574, 10.192], [5.833, 10.04, 11.81], [7.292, 1.156, 7.877], [0.86, 2.236, 12.34], [5.41, 6.345, 5.741], [3.938, 7.23, 9.533], [6.736, 7.254, 5.432], [0.173, 0.253, 9.412], [0.376, 8.959, 7.482], [8.032, 5.595, 7.732], [9.531, 3.603, 8.293], [0.558, 3.048, 8.315], [3.46, 4.846, 8.313], [6.916, 9.828, 6.03], [8.503, 7.853, 14.103], [6.065, 0.376, 10.319], [0.179, 8.973, 5.884], [4.008, 6.889, 5.047], [3.392, 2.081, 8.335], [5.607, 4.732, 5.417], [1.048, 3.572, 11.366], [7.649, 8.38, 6.222], [3.836, 6.4, 8.19], [9.908, 4.815, 5.912], [5.872, 1.86, 5.768], [9.451, 0.224, 10.395], [5.21, 6.528, 7.34], [0.938, 8.421, 10.105], [10.395, 1.083, 12.991], [7.77, 8.082, 7.833], [5.157, 7.175, 10.612], [9.141, 6.762, 9.806], [9.162, 8.438, 5.585], [3.307, 0.58, 7.713], [7.893, 6.809, 8.836], [0.238, 7.862, 12.553], [10.467, 0.192, 14.318], [0.934, 4.253, 5.806], [2.517, 4.24, 11.583], [4.21, 3.451, 8.599], [7.374, 0.59, 9.43], [5.156, 8.614, 11.312], [0.983, 9.485, 8.866], [7.15, 8.79, 14.054], [0.987, 2.714, 5.185], [5.262, 0.688, 12.734], [1.383, 4.032, 7.336], [1.86, 5.415, 5.173], [4.829, 0.07, 7.461], [1.091, 2.987, 9.816], [8.471, 1.554, 10.295], [2.594, 0.757, 6.258], [7.766, 3.491, 6.253], [10.274, -0.168, 11.773], [0.278, 0.039, 5.377], [2.464, 6.873, 5.644], [4.721, 5.91, 11.56], [0.528, 1.597, 7.566], [1.052, 8.929, 11.704], [1.073, 1.298, 6.036], [5.048, 1.039, 16.851], [10.495, 4.768, 11.44], [9.651, 4.889, 18.498], [2.854, 8.15, 22.232], [1.383, 8.153, 20.839], [1.866, 8.814, 15.118], [9.354, 8.161, 20.632], [2.856, 1.148, 22.232], [9.47, 8.123, 18.388], [10.611, 9.904, 18.983], [10.249, 2.83, 18.805], [1.708, 9.902, 22.653], [2.288, 1.286, 15.743], [2.855, 4.646, 22.23], [10.772, 2.9, 21.116], [2.468, 2.365, 18.182], [8.108, 4.652, 22.216], [4.153, 6.399, 22.602], [5.518, 6.401, 21.126], [3.958, 1.171, 18.558], [4.152, 9.9, 22.607], [5.282, 2.798, 18.995], [10.457, 1.001, 16.857], [7.358, 9.956, 15.205], [9.355, 1.151, 20.634], [9.68, 3.096, 15.545], [1.386, 4.649, 20.833], [5.516, 9.9, 21.129], [5.865, 4.555, 18.26], [0.272, 6.302, 14.931], [8.06, 9.595, 18.412], [5.374, 6.418, 18.958], [4.1, 8.155, 20.646], [2.964, 6.942, 17.315], [10.619, 6.564, 19.095], [5.329, 9.965, 19.0], [0.593, 4.772, 17.145], [6.63, 8.152, 20.833], [5.519, 2.9, 21.126], [1.116, 2.83, 16.788], [7.789, 4.223, 17.97], [6.632, 1.149, 20.84], [2.488, 3.94, 15.635], [10.773, 6.401, 21.115], [4.185, 8.062, 18.394], [9.405, 6.404, 22.584], [6.962, 9.899, 22.651], [8.107, 8.152, 22.218], [9.358, 4.653, 20.631], [10.479, 8.177, 14.723], [1.708, 2.901, 22.653], [9.403, 9.904, 22.595], [4.104, 1.148, 20.646], [2.922, 9.844, 17.987], [1.539, -0.36, 16.57], [5.42, 8.447, 16.892], [8.11, 1.15, 22.222], [10.77, 9.904, 21.119], [4.152, 2.896, 22.602], [6.468, -0.383, 17.229], [9.324, 0.928, 18.543], [6.632, 4.652, 20.832], [6.963, 2.904, 22.647], [1.71, 6.398, 22.648], [8.714, 6.519, 17.421], [9.403, 2.902, 22.587], [2.123, 5.906, 15.811], [4.104, 4.647, 20.646], [8.673, 1.396, 15.338], [1.386, 1.152, 20.837], [6.964, 6.403, 22.646], [7.857, 1.279, 17.162], [4.346, 2.587, 15.208], [4.634, 7.534, 15.497], [3.022, 8.414, 13.681], [0.409, 6.333, 10.074], [7.058, 2.478, 14.762], [4.983, 6.152, 13.586], [7.234, 9.497, 12.514], [8.074, 4.812, 15.555], [10.276, 8.783, 16.622], [3.369, 6.517, 14.454], [7.621, 4.818, 13.169], [5.491, 4.441, 16.369], [6.885, 2.64, 12.52], [4.77, 3.724, 12.894], [8.92, 1.673, 13.094], [8.834, 6.336, 12.152]]}, "run_times": ["melt and quench of 2 cells with the learned potential PET-MAD, 64 runs (160 atoms): 3,018 to 5,734 s each on 4 vCPUs (AMD EPYC, Intel Xeon).", "r²SCAN relaxation, 128 runs (160 atoms): 147 to 932 s each on 16 vCPUs (AMD EPYC, Intel Xeon).", "HSE06 single point, 4 runs (160 atoms): 391 to 880 s each on 16 vCPUs (AMD EPYC, Intel Xeon)."]}